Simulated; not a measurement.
{"formula": "Bi2Ga4O9", "space_group": "Pbam", "property": "relaxed structure and formation energy", "method": {"name": "r²SCAN", "program": "dft", "known_error": "On oxides and halides in our tests, it missed measured formation enthalpies by 0.07 eV per atom and volumes by 1% on average. Its competing phases and elements may have used one too. Put on one zero, their energies agreed within 0.13 meV per atom in nine of ten, but about one magnetic run in fifty ended in another state."}, "notes": ["A learned potential took the relaxation's first steps, and DFT finished it. No distortion of lower symmetry was looked for, except any that an order of spins or orbitals brings, so the crystal may be unstable against one.", "The values with spin–orbit coupling rest on a further run, with no atom moved. All the others leave it out. In our tests on four compounds of Pb, formation energies lay 0.12 eV per atom below measured enthalpies on average without the coupling, and 0.03 below with it.", "The hull is built from a list of measured and predicted phases of these elements, in the same method. Most of those were relaxed by a learned potential and then loosely by DFT, which in a few left the potential's cell as it was.", "Without spin–orbit coupling, which lowers free atoms of Tl, Pb, Bi and Po, the cohesive energy is too high.", "A label such as Ga1 counts that element's sites, in the structure's order.", "The formation energy is relative to rhombohedral Bi, α-Ga and O₂ molecules.", "With spin–orbit coupling a gap in r²SCAN is usually too narrow, so it needn't be nearer the real one than the gap without."], "caution": "Some of these results are doubtful; see the notes after them.", "structure": {"cell": {"a": 7.965, "b": 8.311, "c": 5.906}, "sites": [["Bi", "4g", 0.1748, 0.3297, 0], ["Ga", "4e", 0, 0, 0.2582], ["Ga", "4h", 0.1493, 0.6632, 0.5], ["O", "2d", 0, 0.5, 0.5], ["O", "4g", 0.1473, 0.0685, 0], ["O", "4h", 0.1321, 0.0926, 0.5], ["O", "8i", 0.1301, 0.7929, 0.2433]], "relaxed_in": "r²SCAN", "before_relaxation": {"source": "a measured one from the Crystallography Open Database", "space_group": "Pbam", "cell": {"a": 7.93, "b": 8.305, "c": 5.898}, "sites": [["Bi", "4g", 0.1744, 0.3284, 0], ["Ga", "4e", 0, 0, 0.2588], ["Ga", "4h", 0.1482, 0.6622, 0.5], ["O", "2d", 0, 0.5, 0.5], ["O", "4g", 0.1471, 0.0722, 0], ["O", "4h", 0.1341, 0.0935, 0.5], ["O", "8i", 0.1305, 0.7922, 0.2432]]}}, "values": {"formation_energy_eV_per_atom": -1.841, "energy_above_hull_meV_per_atom": 0, "cohesive_energy_eV_per_atom": 4.61, "band_gap_eV": 3.43, "gap_is_direct": false, "least_direct_gap_eV": 3.45, "density_g_per_cm3": 7.14, "volume_Å3_per_atom": 13.03, "magnetic_order": "none", "formation_energy_with_spin_orbit_eV_per_atom": -1.783, "band_gap_with_spin_orbit_eV": 3.27, "least_direct_gap_with_spin_orbit_eV": 3.31, "dimensions_of_bonding": 3, "is_polar": false, "nearest_neighbours_Å": {"Ga–O": 1.8, "Bi–O": 2.14}, "neighbours": {"Bi": "6 O (4 at 2.14 to 2.44 and 2 at 3.00 Å) [4 more O at 3.56 to 3.57 Å]", "Ga1": "6 O (2 at 1.93 and 4 at 2.01 Å) [GaO₆ octahedron, angles 81 to 97°]", "Ga2": "4 O (1 at 1.80, 1 at 1.84 and 2 at 1.87 Å) [GaO₄ tetrahedron, angles 105 to 113°]", "O1": "2 Ga at 1.80 Å (180° apart)", "O2": "2 Ga at 2.01 Å and 2 Bi at 2.18 and 2.44 Å", "O3": "3 Ga (1 at 1.84 and 2 at 1.93 Å)", "O4": "2 Ga at 1.87 and 2.01 Å and 2 Bi at 2.14 and 3.00 Å"}, "shortest_distances_of_other_pairs_Å": {"Ga–Ga": 2.86, "Bi–Ga": 3.32, "Bi–Bi": 3.97}, "lowest_mixture_of_other_formulas": [{"formula": "BiGaO3", "space_group": "Pcca", "share_of_atoms": 0.667, "formation_energy_eV_per_atom": -1.686, "structure_is_from": "the Materials Project"}, {"formula": "Ga2O3", "space_group": "C2/m", "share_of_atoms": 0.333, "formation_energy_eV_per_atom": -2.087, "structure_is_from": "the Materials Project"}], "energy_above_that_mixture_meV_per_atom": -21}, "measured": ["Measured at 300 K: a = 7.930 Å, b = 8.305 Å and c = 5.898 Å (Liu et al., Inorganic Chemistry, 2015; COD 4342602). The relaxed volume is 0.7% larger. In the measured cell, the relaxed fractional coordinates put every atom within 0.04 Å of its measured place.", "The measured bulk modulus is 102 ± 8 GPa, by x-ray diffraction under pressure, on a powder (López-de-la-Torre et al., Journal of Solid State Chemistry, 2009).", "The measured highest infrared-active phonon that isn't an LO mode is 851 cm⁻¹, by infrared absorption, on a powder (Rüscher et al., Diffusion Fundamentals, 2010).", "The measured refractive index is 2.113, for light polarised along a, for 580 nm light, by the prism method, on a single crystal (Ottinger et al., Acta Crystallographica Section A, 2010). In this crystal's measurements the axes have been renamed where needed, so that they should be the calculated cell's. The papers may name them otherwise.", "The measured refractive index is 2.172, for light polarised along b, for 580 nm light, by the prism method, on a single crystal (Ottinger et al., Acta Crystallographica Section A, 2010). In this crystal's measurements the axes have been renamed where needed, so that they should be the calculated cell's. The papers may name them otherwise.", "The measured refractive index is 2.089, for light polarised along c, for 580 nm light, by the prism method, on a single crystal (Ottinger et al., Acta Crystallographica Section A, 2010). In this crystal's measurements the axes have been renamed where needed, so that they should be the calculated cell's. The papers may name them otherwise.", "The measured quadrupole coupling of its Bi atoms is 608.3 MHz, for ²⁰⁹Bi, at 77 K, by nuclear quadrupole resonance, on a powder (Kravchenko et al., Zeitschrift für Naturforschung A, 1998).", "The measured asymmetry of the field gradient of its Bi atoms is 0.059, at 77 K, by ²⁰⁹Bi nuclear quadrupole resonance, on a powder (Kravchenko et al., Zeitschrift für Naturforschung A, 1998).", "The measured elastic constants include C₁₁ = 143.4 GPa, C₁₂ = 74.2 GPa, C₁₃ = 62.2 GPa, C₃₃ = 224.5 GPa, C₄₄ = 68.4 GPa and C₆₆ = 76.6 GPa, at 295 K, by resonant ultrasound spectroscopy, on a single crystal (Krenzel et al., International Journal of Materials Research, 2012). In this crystal's measurements the axes have been renamed where needed, so that they should be the calculated cell's. The papers may name them otherwise.", "Measured: band gap 2.75 eV (powder).", "Measured: volume 11.97 Å³/atom (293 K, diffraction).", "Measured: volume 11.52 Å³/atom (293 K, diffraction).", "Measured: volume 12.96 Å³/atom (diffraction)."], "notes_on_the_results": {"notes": ["Through its 6 O, Bi shares edges with 2 Bi and 4 Ga, and corners with 2 Bi (Bi–O–Bi 139°) and 4 Ga. Through its 6 O, Ga1 shares edges with 4 Bi and 2 Ga, and corners with 4 Ga (Ga–O–Ga 120 to 130°). Through its 4 O, Ga2 shares corners with 4 Bi and 5 Ga (Ga–O–Ga 120 to 180°).", "No other structure of this formula was found to lie lower.", "The relaxed crystal is itself among the listed phases, one from the Materials Project, and the Materials Project or the COD lists a sample in its space group.", "No moments survive from a start with parallel spins.", "The band gap is indirect, from a point near k = (0, 0.22, 0) to the zone-boundary point k = (0, 0, 0.5). The least direct gap lies at the zone-boundary point k = (0, 0, 0.5). Here k is in the reciprocal axes of the conventional cell.", "Its band edges weren't searched for again with spin–orbit coupling, so its gap with that may be too wide.", "Without spin–orbit coupling, a wide gap in r²SCAN of an oxide of Bi is typically within about 10% of the measured edge of absorption."]}, "run_times": {"relaxation_and_ground_state": ["r²SCAN single point, 3 runs (30 atoms): from 10 s (16 k-points) to 23 s (24 k-points, spin-polarised) on 4 vCPUs, summing to 52 s.", "r²SCAN relaxation (30 atoms, 24 k-points, 5 steps): 17 s on 4 vCPUs (AMD EPYC 9R45).", "r²SCAN single point with band energies, 2 runs (30 atoms, 24 k-points): 29 s (bands at 56 k-points) and 1.8 min (bands at 29 k-points) on 4 vCPUs (AMD EPYC).", "r²SCAN+SOC single point with band energies (30 atoms, 16 k-points, bands at 15 k-points): 52 s on 4 vCPUs (Intel Xeon 6975P-C).", "Together these used 17 vCPU-minutes."]}}